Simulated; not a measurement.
{"formula": "Sr6PtAu3", "space_group": "P2_1/c", "property": "orbital make-up of the electronic states", "method": {"name": "r²SCAN, with Löwdin's projections of the states", "program": "our DFT code", "known_error": "In our tests on 61 crystals, our DFT code and VASP agreed within 0.05 eV on a centre and 1 point on a share nine times in ten, but another choice of orbitals often changes a share by 10 to 60% of itself, and typically moves a centre by 0.1 eV, or by 0.3 for an early metal's d and 0.7 for a metal's p."}, "notes": ["Our DFT code projects the states on free atoms' orbitals, made orthogonal by Löwdin's method, and our own script averages over energy, so counts and shares are approximate.", "A shell's centre is the mean energy of the middle 80% of its filled states, over all its element's atoms, and its marks are the means around their 10% and 90% points. Its count includes its share of the bonds, so a formally empty shell has one too.", "Energies are from the Fermi level, and states are counted down to −12 eV. A shell may have gaps between its marks, so its centre is a mean and needn't be a level. Weight in a distant band can pull a mark far out, and the centre too.", "Densities of states are of both spins, and are converged to about 5%, except beside narrow peaks and in dips. Those at the Fermi level are averaged over about 0.1 eV, so beside a steep edge they take in its tail.", "The empty d shell of Sr is projected on for the shares, and not for the counts.", "The d shell of Sr is wide enough to take in part of the neighbours' states, so its weight at the Fermi level can be too high.", "These states are calculated without spin–orbit coupling, which would split Au 5d and Pt 5d."], "caution": "Some of these results are doubtful; see the notes after them.", "values": {"filled_shells": {"Pt 5d": {"electrons_per_atom": 9.6, "centre_eV": -2.96, "lower_mark_eV": -3.1, "upper_mark_eV": -2.9}, "Au 5d": {"electrons_per_atom": 9.9, "centre_eV": -4.58, "lower_mark_eV": -4.9, "upper_mark_eV": -4.3}}, "states_at_the_fermi_level_per_eV_per_atom": 0.52, "mean_states_per_eV_per_atom_in_ranges_from_the_fermi_level": {"−1.5 to 0 eV": 0.47, "−0.3 to 0 eV": 0.4, "0 to 0.3 eV": 0.51, "0 to 1.5 eV": 0.81}, "shares_at_the_fermi_level_percent": {"Sr 4d": 58, "Au 5d": 1, "Pt 5d": 1, "the rest": 40}, "states_at_the_fermi_level_per_eV_per_atom_of_its_element": {"Sr 4d": 0.5, "Pt 5d": 0.051, "Au 5d": 0.023}}, "structure": {"cell": {"a": 7.579, "b": 8.253, "c": 13.37, "beta": 123.4}, "sites": [["Sr", "4e", 0.088, 0.0523, 0.2449], ["Sr", "4e", 0.2399, 0.686, 0.0741], ["Sr", "4e", 0.3901, 0.1744, 0.0694], ["Pt", "2a", 0, 0, 0], ["Au", "2d", 0.5, 0, 0.5], ["Au", "4e", 0.3026, 0.1074, 0.7545]], "relaxed_in": "r²SCAN", "starting_structure": "a calculated one from the Alexandria database"}, "ground_state": {"method": "r²SCAN", "program": "our DFT code", "energy_above_hull_meV_per_atom": 36, "magnetic_order": "none"}, "notes_on_the_results": {"notes": ["Within 1.5 eV of the Fermi level the density of states, per eV and atom and averaged over about 0.1 eV, is highest (1.11) at +0.95 eV. Within 1.5 eV of the Fermi level it is lowest (0.051) at the lower end of that range.", "The rest of the states lies in shells that aren't named, such as most elements' outer s, or in no orbital, as between the atoms. At the Fermi level it is so large that the named shells are a poor description. Most metals' empty p shells aren't projected on, so their neighbours' counts and shares take in part of that weight."]}, "run_times": {"this_property": ["Our DFT code, r²SCAN single point with density of states, 2 runs (20 atoms, 100 k-points, 432-point k-mesh for the density of states): 2.5 to 3.2 min each on 16 vCPUs (Intel Xeon).", "Of these, the runs added for the analysis of the shells (methods run: r²SCAN) used 40 vCPU-minutes.", "Of these, the runs added for the analysis of the Fermi level (methods run: r²SCAN) used 51 vCPU-minutes.", "A calculation may also rest on runs that weren't added for it."]}}